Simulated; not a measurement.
{"formula": "Sr5Ir3O12", "space_group": "P-62m", "property": "Raman spectrum", "method": {"name": "harmonic modes at Γ, from force constants by displacements in r²SCAN", "program": "The DFT code, with our own scripts for the modes and their symmetries", "known_error": "In our tests on 8 metals, half of 23 measured Raman lines were met within 2.1%, but three were 13 to 15% off."}, "notes": ["Only a few kinds of bond are examined in naming a mode's motion, so it may also stretch others.", "The lines' areas aren't calculated.", "The magnetic order has less symmetry than the atoms, and the modes are averaged over its domains, so any splitting that it causes is left out.", "Scattering by magnons is left out.", "The k-points can move a metal's low modes far: in our tests a denser mesh raised one by half in one metal, and made a large imaginary one real in another.", "The values leave out spin–orbit coupling.", "The remaining notes are on the crystal's structure and ground state.", "Without a U, r²SCAN can turn an insulating oxide or halide with moments into a metal.", "The magnetic orders were compared without spin–orbit coupling, which is strong on Ir, and can change which is lowest.", "r²SCAN can give a metal moments that are too large, or that the real one lacks, and can choose the wrong order."], "caution": "Some of these results are doubtful; see the notes after them.", "values": {"lines_allowed_by_symmetry": 25, "strongest_line_cm-1": null, "strongest_line_percent_of_area": null, "strongest_line_efficiency_1e-9_per_cm_per_sr": null, "total_efficiency_1e-9_per_cm_per_sr": null, "lines": [{"frequency_cm-1": 71, "symmetry": "E″", "kinetic_energy_and_motion": "Ir 78%"}, {"frequency_cm-1": 80, "symmetry": "E′", "kinetic_energy_and_motion": "Sr 62%, Ir 28%"}, {"frequency_cm-1": 100, "symmetry": "A1′", "kinetic_energy_and_motion": "Ir 80%"}, {"frequency_cm-1": 103, "symmetry": "E″", "kinetic_energy_and_motion": "Sr 87%"}, {"frequency_cm-1": 115, "symmetry": "E′", "kinetic_energy_and_motion": "Ir 53%, Sr 25%, O 22%"}, {"frequency_cm-1": 143, "symmetry": "E′", "kinetic_energy_and_motion": "Sr 73%, Ir 20%"}, {"frequency_cm-1": 155, "symmetry": "A1′", "kinetic_energy_and_motion": "Sr 90%"}, {"frequency_cm-1": 159, "symmetry": "E′", "kinetic_energy_and_motion": "Sr 91%"}, {"frequency_cm-1": 188, "symmetry": "E′", "kinetic_energy_and_motion": "Sr 93%"}, {"frequency_cm-1": 270, "symmetry": "E′", "kinetic_energy_and_motion": "O 82%"}, {"frequency_cm-1": 342, "symmetry": "E″", "kinetic_energy_and_motion": "O 93%"}, {"frequency_cm-1": 347, "symmetry": "E″", "kinetic_energy_and_motion": "O 97%"}, {"frequency_cm-1": 366, "symmetry": "E′", "kinetic_energy_and_motion": "O 93%"}, {"frequency_cm-1": 380, "symmetry": "E′", "kinetic_energy_and_motion": "O 93%"}, {"frequency_cm-1": 435, "symmetry": "E″", "kinetic_energy_and_motion": "O 95%; stretches Ir–O"}, {"frequency_cm-1": 437, "symmetry": "A1′", "kinetic_energy_and_motion": "O 99%"}, {"frequency_cm-1": 458, "symmetry": "E′", "kinetic_energy_and_motion": "O 97%"}, {"frequency_cm-1": 475, "symmetry": "E″", "kinetic_energy_and_motion": "O 100%; stretches Ir–O"}, {"frequency_cm-1": 501, "symmetry": "E′", "kinetic_energy_and_motion": "O 95%; stretches Ir–O"}, {"frequency_cm-1": 531, "symmetry": "E′", "kinetic_energy_and_motion": "O 93%; stretches Ir–O"}, {"frequency_cm-1": 543, "symmetry": "A1′", "kinetic_energy_and_motion": "O 94%; stretches Ir–O"}, {"frequency_cm-1": 550, "symmetry": "A1′", "kinetic_energy_and_motion": "O 94%; stretches Ir–O"}, {"frequency_cm-1": 553, "symmetry": "E′", "kinetic_energy_and_motion": "O 96%; stretches Ir–O"}, {"frequency_cm-1": 609, "symmetry": "E′", "kinetic_energy_and_motion": "O 90%; stretches Ir–O"}, {"frequency_cm-1": 652, "symmetry": "A1′", "kinetic_energy_and_motion": "O 100%; stretches Ir–O"}], "optical_modes_by_where_symmetry_allows_them": {"Raman": "6A1′ + 6E″", "infrared": "5A2″", "Raman and infrared": "13E′", "neither Raman nor infrared": "2A1″ + 6A2′"}}, "structure": {"cell": {"a": 9.874, "c": 3.279}, "sites": [["Sr", "2c", "1/3", "2/3", 0], ["Sr", "3f", 0.2805, 0, 0], ["Ir", "3g", 0.6647, 0, 0.5], ["O", "3f", 0.5409, 0, 0], ["O", "3f", 0.7905, 0, 0], ["O", "6k", 0.214, 0.4416, 0.5]], "relaxed_in": "r²SCAN", "starting_structure": "a guess, made by putting other elements into another crystal's structure, and relaxing or resizing it with learned potentials"}, "ground_state": {"method": "r²SCAN", "program": "dft", "energy_above_hull_meV_per_atom": 0, "magnetic_order": "ferrimagnetic", "kind_of_order_is_decided_in_this_method": false}, "notes_on_the_results": {"notes": ["In r²SCAN the crystal has no gap, so any laser would be in resonance.", "A separate calculation of its harmonic spectrum, by frozen waves, found no imaginary mode at its own wavevectors.", "The remaining notes are on the crystal's structure and ground state.", "The magnetic order is undecided, since the lowest states are too close to rank with confidence.", "Spin–orbit coupling takes the ground state's density of states at the Fermi level from 0.19 to 0.24 per eV per atom."]}, "run_times": {"this_property": ["r²SCAN finite-difference Γ-point phonons with their ground state (20 atoms, 375 k-points, spin-polarised): 97 min on 16 vCPUs (Intel Xeon)."]}}